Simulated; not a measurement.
{"formula": "In3SbTe6", "space_group": "P2_1/m", "property": "band gap", "method": {"name": "HSE06, without phonons or spin–orbit coupling, but for the values that name the coupling", "program": "dft"}, "notes": ["HSE06's band edges were sought on its k-mesh, at points where the ground state's bands lie at or near their edges, and where its own levels pointed to a narrower gap. So a place that symmetry doesn't fix is usually taken from those bands, and is only rough.", "The change that spin–orbit coupling makes to the gap is from HSE06 made self-consistent with it.", "Coordinates of k are in the reciprocal axes of the conventional cell."], "caution": "The crystal's structure or ground state is in some doubt; see the notes after the results.", "values": {"band_gap_eV": 0.37, "gap_type": "indirect", "valence_top_at": "near k = (0.15, 0.2, −0.21)", "conduction_bottom_at": "near k = (0.21, 0, −0.17)", "least_direct_gap_eV": 0.58, "least_direct_gap_at": "near k = (0.19, 0, −0.18)", "band_gap_with_spin_orbit_eV": 0.35, "least_direct_gap_with_spin_orbit_eV": 0.47}, "structure": {"cell": {"a": 12.422, "b": 4.244, "c": 13.795, "beta": 116.33}, "sites": [["In", "2e", 0.0481, 0.25, 0.3363], ["In", "2e", 0.2968, 0.25, 0.0621], ["In", "2e", 0.649, 0.25, 0.6885], ["Sb", "2e", 0.2598, 0.25, 0.7575], ["Te", "2e", 0.0604, 0.25, 0.8132], ["Te", "2e", 0.2974, 0.25, 0.4362], ["Te", "2e", 0.4969, 0.25, 0.2756], ["Te", "2e", 0.6335, 0.25, 0.0516], ["Te", "2e", 0.8449, 0.25, 0.897], ["Te", "2e", 0.8662, 0.25, 0.4078]], "relaxed_in": "r²SCAN+rVV10", "starting_structure": "a calculated one from the Alexandria database"}, "ground_state": {"method": "r²SCAN+rVV10", "program": "dft", "energy_above_hull_meV_per_atom": 62, "band_gap_eV": 0.17, "band_gap_with_spin_orbit_eV": 0.16, "magnetic_order": "none"}, "notes_on_the_results": {"notes": ["At their nearest, the two edges' k-points lie 0.29 Å⁻¹ apart.", "The coupling changes the ground state's gap, and its direct gaps on average, by so little that the bands are taken not to be inverted by it.", "The remaining notes are on the crystal's structure and ground state.", "The ground state's band edges weren't searched for again with spin–orbit coupling, so its gap with that may be too wide."], "on_the_method": {"known_error": "In our tests on 27 semiconductors to which it gave under 1 eV, HSE06 missed the measured gap by 0.2 eV on average."}}, "run_times": {"this_property": ["HSE06 single point with band energies, 6 runs (20 atoms): from 57 s (18 k-points, bands at 9 k-points) to 78 s (15 k-points, bands at 14 k-points) on 32 vCPUs (AMD EPYC), summing to 6.6 min.", "HSE06 single point with band energies, 4 runs (20 atoms, 8 k-points): from 63 s (bands at 7 k-points) to 2.0 min (bands at 10 k-points) on 16 vCPUs (AMD EPYC), summing to 6.0 min.", "HSE06+SOC single point with band energies, 3 runs (20 atoms, 15 k-points): from 14 min (bands at 3 k-points) to 51 min (bands at 14 k-points) on 8 vCPUs (AMD EPYC), summing to 1.7 h.", "Together these used 19 vCPU-hours."]}}